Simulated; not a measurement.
{"formula": "PbSO4", "space_group": "Pnma", "property": "relaxed structure and formation energy", "method": {"name": "r²SCAN", "program": "dft", "known_error": "On oxides and halides in our tests, it missed measured formation enthalpies by 0.07 eV per atom and volumes by 1% on average. Its competing phases and elements may have used any of our builds. Put on one zero, their energies agreed within 0.13 meV per atom in nine of ten, but about one magnetic run in fifty ended in another state."}, "notes": ["A learned potential took the relaxation's first steps, and DFT finished it. No distortion of lower symmetry was looked for, except any that an order of spins or orbitals brings, so the crystal may be unstable against one.", "The values with spin–orbit coupling rest on a further run, with no atom moved. All the others leave it out. In our tests on four compounds of Pb, formation energies lay 0.12 eV per atom below measured enthalpies on average without the coupling, and 0.03 below with it.", "The hull is built from a list of measured and predicted phases of these elements, in the same method. Most of those were relaxed by a learned potential and then loosely by DFT, which in a few left the potential's cell as it was.", "Without spin–orbit coupling, which lowers free atoms of Tl, Pb, Bi and Po, the cohesive energy is too high.", "A label such as O1 counts that element's sites, in the structure's order.", "The formation energy is relative to fcc Pb, orthorhombic S₈ and O₂ molecules.", "The gap in r²SCAN is typically 20 to 30% too narrow, by our tests.", "With spin–orbit coupling a gap in r²SCAN is usually too narrow, so it needn't be nearer the real one than the gap without."], "structure": {"cell": {"a": 8.456, "b": 5.417, "c": 6.983}, "sites": [["Pb", "4c", 0.1914, 0.25, 0.1696], ["S", "4c", 0.065, 0.25, 0.6822], ["O", "4c", 0.1957, 0.25, 0.5408], ["O", "4c", 0.4087, 0.25, 0.9081], ["O", "8d", 0.0815, 0.0264, 0.806]], "relaxed_in": "r²SCAN", "before_relaxation": {"source": "a measured one from the Crystallography Open Database", "space_group": "Pnma", "cell": {"a": 8.48, "b": 5.398, "c": 6.958}, "sites": [["Pb", "4c", 0.1878, 0.25, 0.1672], ["S", "4c", 0.0638, 0.25, 0.6837], ["O", "4c", 0.1928, 0.25, 0.5474], ["O", "4c", 0.4079, 0.25, 0.9047], ["O", "8d", 0.0809, 0.0253, 0.809]]}}, "values": {"formation_energy_eV_per_atom": -1.587, "energy_above_hull_meV_per_atom": 0, "cohesive_energy_eV_per_atom": 4.44, "band_gap_eV": 4.69, "gap_is_direct": false, "least_direct_gap_eV": 4.94, "density_g_per_cm3": 6.3, "volume_Å3_per_atom": 13.33, "magnetic_order": "none", "formation_energy_with_spin_orbit_eV_per_atom": -1.522, "band_gap_with_spin_orbit_eV": 4.14, "least_direct_gap_with_spin_orbit_eV": 4.37, "dimensions_of_bonding": 3, "is_polar": false, "nearest_neighbours_Å": {"S–O": 1.46, "Pb–O": 2.59}, "neighbours": {"Pb": "10 O at 2.59 to 3.01 Å [2 more O at 3.29 Å]", "S": "4 O (1 at 1.46, 1 at 1.48 and 2 at 1.49 Å)", "O1": "1 S at 1.48 Å and 3 Pb (1 at 2.59 and 2 at 3.01 Å)", "O2": "1 S at 1.46 Å and 1 Pb at 2.59 Å (S–O–Pb 161°)", "O3": "1 S at 1.49 Å and 3 Pb (1 at 2.61, 1 at 2.76 and 1 at 2.96 Å)"}, "lowest_mixture_of_other_formulas": [{"formula": "PbS2O7", "space_group": "P-1", "share_of_atoms": 0.556, "formation_energy_eV_per_atom": -1.435, "structure_is_from": "our own calculations"}, {"formula": "Pb2O(SO4)", "space_group": "C2/m", "share_of_atoms": 0.444, "formation_energy_eV_per_atom": -1.526, "structure_is_from": "the Materials Project"}], "energy_above_that_mixture_meV_per_atom": -112}, "measured": ["Measured at an unlisted temperature: a = 8.480 Å, b = 5.398 Å and c = 6.958 Å (Antao, American Mineralogist, 2012; COD 9015524). The relaxed volume is 0.4% larger. In the measured cell, the relaxed fractional coordinates put every atom within 0.06 Å of its measured place.", "The measured enthalpy of formation is −1.589 eV per atom, at 298 K, taken here to be of the form with space group Pnma (quoted by the Engineering ToolBox).", "The measured heat capacity is 17.2 J/(K·mol of atoms), at 298 K (quoted by the CRC Handbook of Chemistry and Physics, 2000).", "The measured standard entropy is 24.75 J/(K·mol of atoms), at 298 K (assessed by Robie and Hemingway, U.S. Geological Survey Bulletin 2131, 1995).", "A measured enthalpy of formation is usually for about 298 K, and from the elements in their standard states. It includes zero-point motion and the heat that the compound and its elements take up from 0 K, which a calculated formation energy leaves out.", "Measured: cohesive energy 2390.4 kJ/mol, or 4.1291 eV per atom (298.15 K, atomisation enthalpy at 298 K).", "Measured: cohesive energy 2390.4 kJ/mol (298.15 K, atomisation enthalpy at 298 K).", "Measured: cohesive energy 2390.4 kJ/mol (standard enthalpy of atomisation at 298 K).", "Measured: density 6.2 g/cm³ (anglesite, given as specific gravity).", "Measured: density 6.29 g/cm³ (orthorhombic, 298 K).", "Measured: density 6.2 g/cm³ (anglesite).", "Measured: formation enthalpy -920 kJ/mol (orthorhombic).", "Measured: formation enthalpy -1.59 eV/atom (anglesite, 298 K).", "Measured: formation enthalpy -920 kJ/mol (anglesite, 298 K)."], "notes_on_the_results": {"notes": ["Through its 10 O, Pb shares edges with 8 Pb and 3 S, and corners with 2 Pb and 4 S. Through its 4 O, S shares edges with 3 Pb, and corners with 4 Pb.", "Another structure of this formula, one built by analogy in space group Pnma too but 11% larger in volume, lies 11 meV per atom above the crystal.", "The relaxed crystal is itself among the listed phases, and the Materials Project or the COD lists a sample in its space group.", "No moments survive from a start with parallel spins.", "The band gap is indirect, from a point near k = (0, 0.22, 0) to the zone-boundary point k = (0, 0.5, 0.5). The least direct gap lies at the zone-boundary point k = (0, 0.5, 0.5). Here k is in the reciprocal axes of the conventional cell."]}, "run_times": {"relaxation_and_ground_state": ["r²SCAN single point, 2 runs (24 atoms): 10 s (24 k-points) and 20 s (36 k-points, spin-polarised) on 4 vCPUs (AMD EPYC).", "r²SCAN relaxation, 2 runs (24 atoms): 10 s (120 k-points, 2 steps) and 12 s (36 k-points, 7 steps) on 16 vCPUs (AMD EPYC).", "r²SCAN single point with band energies, 2 runs (24 atoms, 36 k-points): 8 s (bands at 24 k-points) and 11 s (bands at 57 k-points) on 16 vCPUs (AMD EPYC).", "r²SCAN+SOC single point with band energies, 2 runs (24 atoms, 24 k-points): 17 s (with a search for the band edges over many further k-points) and 18 s (bands at 13 k-points) on 16 vCPUs (AMD EPYC).", "Together these used 22 vCPU-minutes."]}}